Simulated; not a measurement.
{"step": "CpH* → (Cp)* + H*", "abbreviations": {"CpH": "cyclopentadiene, C5H6", "Cp": "cyclopentadienyl, C5H5"}, "face": "ε-TaN(10-11)", "about": "Part of a network of reactions for the thermal atomic layer deposition of TaN on itself. The slab was cut from the crystal at rev-vdW-DF2's lattice (a = 5.210, c = 2.913 Å), and is 9.2 Å thick, with its lowest 58% of atoms held and N outermost. In rev-vdW-DF2 it had the lowest surface energy of 12 endings with the film's own formula, of 4 low-index faces that aren't polar, each in its smallest cell. In rev-vdW-DF2's tests of this slab with Cl, CO and an adatom, a finer k-mesh than the energies' moved an energy of adsorption by up to 0.02 eV (0.7%), a wider cell (where the site was the same) by 0.006 eV (0.3%), and more held layers by 0.03 eV (1.1%), where the percentages are of those energies' mean size. Vibrations are taken on a rigid slab, so by the reduced mass the stretch of a bond to one of its N, other than H's, can be a quarter or more too low. The film is taken to be this form of the crystal, though it may grow in another, or be amorphous.", "method": "Plane-wave PAW DFT in our DFT code. rev-vdW-DF2 made the structures and vibrations, from starts that learned potentials proposed, and r²SCAN+rVV10, optB88-vdW and RPBE are single points on those structures. optB88-vdW is close kin to rev-vdW-DF2, so their agreement shows little, and RPBE has no dispersion, so it binds large fragments too weakly. A star marks what is adsorbed. Each fragment is alone in its cell on a clean face, where a film that grows is crowded and rough. Energies are electronic, with no zero-point energy unless they say so. The slab is Ta48N48, with its lowest 56 atoms held, in a cell of 1.12 nm² by 25 Å, with a dipole correction. Its k-mesh is 2×2 shifted for structures and 3×3 shifted for energies, which are extrapolated from a Gaussian smearing of 0.2 eV. Each energy had a search for lower electronic states. rev-vdW-DF2's also tested for a magnet, and the other methods have spin only where it found one. Wavenumbers are with the slab held still, so by the reduced mass the stretch of a bond to one of its atoms is too low, by up to about half where that atom is much the lighter. Reactants and products are each at their lowest found, and apart, from runs that aren't among those timed here. Free molecules and solids were relaxed in rev-vdW-DF2 too, in cells and meshes of their own, and each method has one cutoff for them and the slab. Atoms count as bonded within 1.22 times the sum of their covalent radii plus 0.1 Å, and hollows of different stacking aren't told apart.", "search": "The learned potential PET-MAD began 18 scans and 40 guesses with the bonds half made, and refined the lowest, which it also tried at 24 other places. Another learned potential climbed from 32 copies of the lowest tops. DFT tried 3 of the lowest paths, and a lower one may exist. Moves between sites and conformers are taken to be faster than the step. One calculator jumped between all these structures, which is the likely cause of any warning on its trajectory's energy.", "known_errors": ["Against 15 barriers of small molecules on Ru, Rh, Ir and NiAl, derived from measurements (three are those of functionals that match molecular beams, one of them RPBE), the mean absolute error was 0.41 eV (46% of the mean size) in rev-vdW-DF2, 0.50 (55%) in r²SCAN+rVV10, 0.35 (39%) in optB88-vdW and 0.16 (18%) in RPBE. On average rev-vdW-DF2 put the 7 from the gas 0.56 eV (77%) too low, the 5 splittings on the surface 0.29 eV (31%) too low and the 3 recombinations 0.28 eV (22%) too high. In rev-vdW-DF2, 29 differences between them of over 0.2 eV (0.87 on average) were 58% off, and 86% had the right sign. So rev-vdW-DF2 missed our pass mark (0.2 eV and 25%, with differences under 50% off and 85% right in sign). RPBE met it. Trends between faces are barely tested. No measured case had a halogen, a precursor or a large ligand, or was on Mo or a silicide.", "A random 162 steps were searched again on PET-MAD alone, about three times as hard and from another seed. In rev-vdW-DF2 its top was over 0.1 eV lower (about 14% of a typical barrier) in 24, and that much higher in 11. Only 10 of the lower ones were converged saddles that lead to the products, and those were at most 0.5 eV lower.", "As a test of the program alone, VASP made r²SCAN+rVV10 single points on the same structures for 1099 steps of smaller fragments without spin. Its barriers differed from our DFT code's by a mean 0.004 eV (0.6% of their mean size), and by at most 0.03."], "outcome": "The top is a saddle that was converged on DFT's forces, with a negative curvature along its mode. DFT relaxations from its two sides gave the structures before and after it. Those could stop at 0.05 eV/Å, so either may be a shelf and no true minimum.", "top_above_the_reactants_eV": {"rev-vdW-DF2": 1.32, "r²SCAN+rVV10": 1.38, "optB88-vdW": 1.3, "RPBE": 1.35, "range": "0.08 eV, 6% of their mean size (0.08 eV without RPBE)"}, "top_above_the_free_molecule_eV": {"rev-vdW-DF2": -1.36, "r²SCAN+rVV10": -1.68, "optB88-vdW": -1.33, "RPBE": 0.14, "range": "1.82 eV, 161% of their mean size (0.35 eV without RPBE)", "signs": "differ, but only by RPBE's"}, "reaction_energy_eV": {"rev-vdW-DF2": -0.63, "r²SCAN+rVV10": -0.66, "optB88-vdW": -0.62, "RPBE": -0.47, "range": "0.19 eV, 32% of their mean size (0.04 eV without RPBE)", "signs": "agree"}, "rates": {"about": "By transition-state theory, at kT/h over the highest in free energy of the top and the two sides, with no tunnelling, diffusion or count of equivalent paths. Where two fragments meet, a constant is per site, and is to be multiplied by both coverages. The adsorbate's atoms vibrate harmonically on a rigid slab, with imaginary modes and those under 50 cm⁻¹ raised to that, which understates the entropy of what is loosely bound.", "°C": [200, 300, 400], "forward": {"rev-vdW-DF2_zero_point_change_to_the_top_eV": -0.11, "rev-vdW-DF2_prefactor_over_the_top_at_300_°C_per_s": "4.7e+13", "log10_rate_constant_per_s": {"rev-vdW-DF2": [0.7, 3.1, 4.7], "r²SCAN+rVV10": [0.0, 2.5, 4.2], "optB88-vdW": [0.9, 3.2, 4.8], "RPBE": [0.4, 2.8, 4.5], "range": [0.9, 0.7, 0.6], "range_without_RPBE": [0.9, 0.7, 0.6]}}, "backward": {"rev-vdW-DF2_zero_point_change_to_the_top_eV": -0.01, "rev-vdW-DF2_prefactor_over_the_top_at_300_°C_per_s": "2.4e+13", "log10_rate_constant_per_s": {"rev-vdW-DF2": [-7.3, -3.6, -1.1], "r²SCAN+rVV10": [-8.3, -4.5, -1.8], "optB88-vdW": [-7.0, -3.4, -0.9], "RPBE": [-5.9, -2.5, -0.1], "range": [2.4, 2.0, 1.7], "range_without_RPBE": [1.3, 1.1, 0.9]}}, "from_the_gas": {"about": "Of an ideal gas that is trapped at every collision, and then either leaves or takes this step, on 15 sites a nm².", "collisions_per_site_and_s_at_10_Pa": [9900.0, 9000.0, 8300.0], "log10_chance_per_collision": {"rev-vdW-DF2": [0.0, 0.0, 0.0], "r²SCAN+rVV10": [0.0, 0.0, 0.0], "optB88-vdW": [0.0, 0.0, 0.0], "RPBE": [-5.5, -5.3, -5.2], "range": [5.5, 5.3, 5.2], "range_without_RPBE": [0.0, 0.0, 0.0]}}}, "in_rev-vdW-DF2": {"apart": {"CpH*": "C to 2 Ta; C to 3 Ta; H to 1 Ta; C to 1 Ta (×2)", "(Cp)*": "C to 1 Ta (×2); C to 2 Ta; C to 3 Ta", "H*": "H to 2 Ta"}, "along_the_path": {"before": {"eV_against_the_top_on_the_structures_mesh": -0.88, "parting_C7–H8_Å": 1.1, "bonded": "C to 1 Ta (×3); C to 2 Ta"}, "top": {"eV_against_the_top_on_the_structures_mesh": 0.0, "parting_C7–H8_Å": 1.52, "bonded": "C to 1 Ta (×2); H to 3 Ta; C to 2 Ta"}, "after": {"eV_against_the_top_on_the_structures_mesh": -1.08, "parting_C7–H8_Å": 2.76, "bonded": "C to 1 Ta (×5); H to 3 Ta"}}, "at_the_top": {"bonds_to_the_slab_Å": {"C1–Ta(s)": [2.29], "C5–Ta(s)": [2.57], "H8–Ta(s)": [2.08, 2.11, 2.15], "C10–Ta(s)": [2.51, 2.78]}, "own_bonds_Å": {"C1–C3": 1.41, "C3–C5": 1.42, "C5–C7": 1.44, "C1–C10": 1.48, "C7–C10": 1.48}, "bader_charge_e": -0.81, "bader_charges_e": {"C1": -0.25, "C3": -0.04, "C5": -0.18, "C7": -0.06, "C10": -0.29}, "work_function_eV": {"clean": 4.28, "with_it": 3.77}, "d_band_centre_of_the_bonded_atoms_when_clean_eV": 0.9, "largest_move_of_a_slab_atom_Å": 0.1, "wavenumbers_cm-1": "826i 86 125 165 179 269 317 540 588 649 737 768 810 834 869 921 951 1002 1040 1043 1075 1162 1214 1240 1272 1310 1369 1401 2991 3092 3110 3118 3133", "structure_Å": "C1 0.00 0.00 1.77; H2 0.45 0.91 2.17; C3 -1.36 -0.36 1.88; H4 -2.17 0.32 2.12; C5 -1.52 -1.75 1.64; H6 -2.39 -2.33 1.94; C7 -0.21 -2.31 1.40; H8 -0.26 -2.84 -0.02; H9 0.10 -3.29 1.79; C10 0.75 -1.19 1.31; H11 1.80 -1.33 1.56; Ta(s) 0.07 0.44 -0.47; Ta(s) -2.16 -2.21 -0.80; Ta(s) 1.36 -2.20 -1.21; Ta(s) 0.13 -4.81 -0.57"}}, "notes": ["No barrier was sought between the gas and its adsorbed state."], "run_times": ["a search for a fragment's poses with the learned potential PET-MAD (107 atoms): 778 s on 16 vCPUs (Intel Xeon).", "a search for a step's saddles with the learned potential PET-MAD (107 atoms): 858 s on 16 vCPUs (Intel Xeon).", "rev-vdW-DF2 search for a saddle and its ends in our DFT code, with the learned potential PET-MAD choosing the steps (107 atoms): 1,137 s on 16 vCPUs (AMD EPYC).", "rev-vdW-DF2 relaxation of a slab in our DFT code (96 atoms): 72 s on 16 vCPUs (AMD EPYC).", "rev-vdW-DF2 single point on a slab in our DFT code, with a search for lower electronic states, 3 runs (96 to 107 atoms): 51 to 1,691 s each on 16 vCPUs (Intel Xeon).", "r²SCAN+rVV10 single point on a slab in our DFT code, with a search for lower electronic states, 2 runs (96 to 107 atoms): 371 to 514 s each on 16 vCPUs (Intel Xeon).", "optB88-vdW single point on a slab in our DFT code, with a search for lower electronic states, 2 runs (96 to 107 atoms): 78 to 240 s each on 16 vCPUs (AMD EPYC, Intel Xeon).", "RPBE single point on a slab in our DFT code, with a search for lower electronic states, 2 runs (96 to 107 atoms): 84 to 153 s each on 16 vCPUs (AMD EPYC, Intel Xeon).", "searches for saddles and their ends with a learned potential, and not DFT (107 atoms): 22 s on one shared H100.", "rev-vdW-DF2 force constants of an adsorbate by finite differences in our DFT code, 2 runs (107 atoms): 950 to 1,783 s each on 16 vCPUs (Intel Xeon)."]}